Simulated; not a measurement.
{"formula": "CsAuSe2", "space_group": "P4/mbm", "property": "relaxed structure and formation energy", "method": {"name": "r²SCAN+rVV10", "program": "dft"}, "notes": ["A learned potential took the relaxation's first steps, and DFT finished it. No distortion of lower symmetry was looked for, except any that an order of spins or orbitals brings, so the crystal may be unstable against one.", "The values with spin–orbit coupling rest on a further run, with no atom moved. All the others leave it out.", "The hull is built from a list of measured and predicted phases of these elements, in the same method. Most of those were relaxed by a learned potential and then loosely by DFT, which in a few left the potential's cell as it was.", "In our tests the cohesive energies of 22 transition metals missed by 0.4 eV per atom on average, and a compound carries its elements' errors in proportion.", "The formation energy is relative to bcc Cs, fcc Au and trigonal Se."], "caution": "Some of these results are doubtful; see the notes after them.", "structure": {"cell": {"a": 8.215, "c": 3.744}, "sites": [["Cs", "2a", 0, 0, 0], ["Au", "2d", 0, 0.5, 0], ["Se", "4h", 0.1414, 0.6414, 0.5]], "relaxed_in": "r²SCAN+rVV10", "before_relaxation": {"source": "a calculated one, made by putting other elements into a structure from the Materials Project or the Crystallography Open Database and relaxing it with the learned potential PET-OMat", "space_group": "P4/mbm", "cell": {"a": 8.489, "c": 3.816}, "sites": [["Cs", "2a", 0, 0, 0], ["Au", "2d", 0, 0.5, 0], ["Se", "4h", 0.1366, 0.6366, 0.5]]}}, "values": {"formation_energy_eV_per_atom": -0.714, "energy_above_hull_meV_per_atom": 0, "cohesive_energy_eV_per_atom": 3.21, "band_gap_eV": 1.03, "gap_is_direct": false, "least_direct_gap_eV": 1.44, "density_g_per_cm3": 6.41, "volume_Å3_per_atom": 31.58, "magnetic_order": "none", "formation_energy_with_spin_orbit_eV_per_atom": -0.721, "band_gap_with_spin_orbit_eV": 1.03, "least_direct_gap_with_spin_orbit_eV": 1.42, "dimensions_of_bonding": 3, "is_polar": false, "nearest_neighbours_Å": {"Au–Se": 2.49, "Cs–Se": 3.68}, "neighbours": {"Cs": "8 Se at 3.68 Å [CsSe₈ cube]", "Au": "4 Se at 2.49 Å [AuSe₄ square, angles 83 to 97°]", "Se": "2 Au at 2.49 Å (97° apart) and 4 Cs at 3.68 Å"}, "shortest_distances_of_other_pairs_Å": {"Cs–Cs": 3.74, "Au–Au": 3.74}, "lowest_mixture_of_other_formulas": [{"formula": "Cs2Au2Se3", "space_group": "C2/c", "share_of_atoms": 0.583, "formation_energy_eV_per_atom": -0.765, "structure_is_from": "the Materials Project"}, {"formula": "CsAuSe3", "space_group": "C2/c", "share_of_atoms": 0.417, "formation_energy_eV_per_atom": -0.564, "structure_is_from": "the Materials Project"}], "energy_above_that_mixture_meV_per_atom": -33}, "notes_on_the_results": {"notes": ["Through its 4 Se, Au shares edges with 2 Au. That count leaves out Cs.", "Learned potentials relaxed some other structures of this formula and put them higher, and DFT didn't calculate them, so one may still be lower. The nearest is in space group P2_1/c, and is estimated to lie about 40 meV per atom higher.", "The relaxed crystal is itself among the listed phases, one built by analogy with a form of KAuSe₂.", "No moments survive from a start with parallel spins.", "The band gap is indirect, from M to a point near k = (0.5, 0.5, 0.23). The least direct gap lies at a point near k = (0.5, 0.5, 0.2). Here k is in the reciprocal axes of the conventional cell.", "At its size, the gap in r²SCAN+rVV10 is typically 20 to 40% too narrow, by our tests, and can be under half the real one."], "on_the_method": {"known_error": "On compounds with a large volume per atom in our tests, it missed measured formation enthalpies by 0.06 eV per atom and volumes by 1.7% on average. Its competing phases and elements may have used any of our builds. Put on one zero, their energies agreed within 0.13 meV per atom in nine of ten, but about one magnetic run in fifty ended in another state."}}, "run_times": {"relaxation_and_ground_state": ["r²SCAN+rVV10 single point, 3 runs (8 atoms): from 8 s (160 k-points) to 13 s (32 k-points, spin-polarised) on 4 vCPUs (AMD EPYC), summing to 30 s.", "r²SCAN+rVV10 relaxation (8 atoms, 32 k-points, 5 steps): 8 s on 4 vCPUs (AMD EPYC).", "r²SCAN+rVV10 single point with band energies, 3 runs (8 atoms, 32 k-points): from 11 s (bands at 18 k-points) to 21 s (bands at 71 k-points) on 4 vCPUs (AMD EPYC), summing to 44 s.", "r²SCAN+rVV10+SOC single point with band energies (8 atoms, 24 k-points, bands at 13 k-points): 7 s on 16 vCPUs (AMD EPYC).", "Together these used 7.3 vCPU-minutes."]}}